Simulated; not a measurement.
{"material": "amorphous B₀.₅Ba₀.₅O₀.₉₁N₀.₂₃ on GaN", "family": "amorphous insulators on GaN and silicon carbide", "design": {"channel": "GaN", "host": "Ba", "guest": "B", "share": 0.5, "nitrogen": 0.2}, "what": "one cell of amorphous B₀.₅Ba₀.₅O₀.₉₁N₀.₂₃", "formula": "Ba26B26N12O47", "method": "Quenched from the melt with the learned potential PET-MAD, which also gave the vibrations, and relaxed with its cell in r²SCAN (our DFT code). The gap with vibrations is from one snapshot, so its difference from the gap at rest is noisy. A gap is at Γ. It passes over one filled level for every 20 anions, and up to as many empty ones that are spread over fewer than ten atoms. The optical permittivity is from r²SCAN in VASP.", "check_against_measurements": {"summary": "Barriers for holes were compared with 18 photoemission values from three groups, mostly of simple oxides on GaN. A change of insulator within one group's values was 0.63 eV off, against 1.03 eV for predicting no change, but among the metal oxides alone it was hardly better than predicting no change. Barriers for electrons failed the same check (1.6 eV off, no better than no change), and oxynitrides, the interface's own dipole and the other properties are unchecked.", "properties": {"barrier for holes": {"bar": "missed, with an error in a change of 0.63 eV, where 0.5 was allowed and predicting no change gives 1.03", "least_change_taken_as_resolved": "0.65 eV"}}, "failed": {"barrier for electrons": "an error in a change of 1.63 eV, against a bar of 0.50 and 1.60 for predicting no change"}}, "known_limit": "Against 12 measured cases on GaN and SiC, ten of this method's conduction edges were within about 0.8 eV, as often high as low. MgO's was about 3 eV too low, and that of an oxide of Al and Ti 1.5 eV too high. So a change in the barrier for electrons between insulators was no better than predicting none.", "caveats": ["By our own rule, a cell is partly crystallised if its cations' strongest Bragg peak is over half a perfect crystal's. Glassy ones have 0.15 to 0.4 of it, and some lie between.", "The hybrid's gaps of these glasses can miss those of real films by about 2 eV either way. Silica's is 9.9 eV against a measured 8.9 (Afanas'ev and Stesmans, 2000), and MgO's barriers on GaN are 2.3 eV for holes and 0.1 for electrons, against a measured 1.2 and 2.8 (Supardan and colleagues, 2019)."], "quench_ps": 15.0, "partly_crystallised": false, "density_g_cm3": 4.3, "optical_permittivity_zz": 3.134, "gap_ev": {"r2scan": 3.539, "hse06": 4.379, "dielectric_dependent_pbe0": 5.658, "dielectric_dependent_pbe0_with_vibrations": 5.496}, "cations": {"B": {"anions_around": 2.808, "median_bond_angstrom": 1.383}, "Ba": {"anions_around": 6.423, "median_bond_angstrom": 2.758}}, "largest_force_left_ev_angstrom": 0.035, "structure_from_learned_potential": {"lattice_angstrom": [[12.399, 0.0, 0.0], [0.0, 12.399, 0.0], [0.0, 0.0, 12.399]], "sites_fractional": [["Ba", 0.9664, 0.1579, 0.8076], ["O", 0.4295, 0.2161, 0.0349], ["Ba", 0.0256, 0.7854, 0.9537], ["B", 0.8696, 0.078, 0.3601], ["B", 0.8516, 0.9086, 0.7609], ["Ba", 0.9328, 0.7682, 0.3904], ["O", 0.3479, 0.4943, 0.6575], ["B", 0.2591, 0.8912, 0.9889], ["B", 0.2077, 0.1628, 0.3082], ["O", 0.8853, 0.9464, 0.8609], ["B", 0.904, 0.4748, 0.7296], ["O", 0.0768, 0.5727, 0.9697], ["Ba", 0.7082, 0.9058, 0.1941], ["B", 0.2722, 0.7038, 0.886], ["B", 0.885, 0.7203, 0.1406], ["B", 0.9299, 0.4544, 0.5516], ["O", 0.6414, 0.2226, 0.86], ["Ba", 0.1616, 0.6485, 0.6025], ["B", 0.7721, 0.6005, 0.2713], ["O", 0.075, 0.807, 0.7417], ["O", 0.7087, 0.7846, 0.4724], ["O", 0.8689, 0.1315, 0.4579], ["N", 0.3259, 0.5533, 0.2617], ["B", 0.0369, 0.302, 0.0259], ["O", 0.9303, 0.9214, 0.6781], ["O", 0.8526, 0.129, 0.263], ["B", 0.3754, 0.4743, 0.5453], ["O", 0.808, 0.7006, 0.2273], ["O", 0.1348, 0.2641, 0.7019], ["N", 0.1033, 0.388, 0.028], ["O", 0.4692, 0.9706, 0.7254], ["O", 0.8571, 0.696, 0.0394], ["N", 0.985, 0.48, 0.6542], ["Ba", 0.4155, 0.0309, 0.129], ["Ba", 0.0654, 0.0218, 0.5064], ["Ba", 0.5264, 0.4862, 0.3481], ["O", 0.2562, 0.1557, 0.5959], ["Ba", 0.7488, 0.185, 0.0774], ["N", 0.1507, 0.5805, 0.3687], ["O", 0.5261, 0.9884, 0.5404], ["B", 0.0674, 0.5266, 0.4058], ["O", 0.5157, 0.4993, 0.7594], ["Ba", 0.4284, 0.1592, 0.8411], ["N", 0.613, 0.2705, 0.348], ["Ba", 0.5809, 0.8565, 0.8707], ["B", 0.6891, 0.4657, 0.1485], ["Ba", 0.522, 0.4056, 0.9737], ["O", 0.5648, 0.682, 0.7075], ["Ba", 0.8712, 0.494, 0.9954], ["O", 0.3214, 0.97, 0.9432], ["B", 0.2347, 0.8392, 0.4356], ["O", 0.576, 0.7122, 0.3483], ["O", 0.7591, 0.8588, 0.7396], ["B", 0.2704, 0.5546, 0.3647], ["O", 0.7689, 0.1401, 0.7382], ["O", 0.7406, 0.6179, 0.3803], ["Ba", 0.2628, 0.9187, 0.7387], ["O", 0.71, 0.3851, 0.0738], ["Ba", 0.6763, 0.3268, 0.6786], ["N", 0.7211, 0.0506, 0.9134], ["O", 0.1286, 0.8522, 0.3998], ["N", 0.973, 0.218, 0.0173], ["O", 0.3803, 0.3702, 0.8013], ["B", 0.6087, 0.1824, 0.2907], ["N", 0.9899, 0.4685, 0.4498], ["O", 0.8903, 0.9672, 0.3625], ["O", 0.2524, 0.8356, 0.5471], ["Ba", 0.2863, 0.301, 0.137], ["O", 0.2856, 0.2363, 0.342], ["B", 0.5109, 0.0323, 0.642], ["B", 0.5363, 0.6135, 0.7881], ["B", 0.8115, 0.9887, 0.9439], ["Ba", 0.7377, 0.0003, 0.56], ["N", 0.2809, 0.7764, 0.9619], ["O", 0.1721, 0.5415, 0.1347], ["B", 0.708, 0.1361, 0.8335], ["Ba", 0.0276, 0.0436, 0.1635], ["O", 0.5521, 0.8704, 0.0804], ["B", 0.4151, 0.4517, 0.7394], ["O", 0.5874, 0.511, 0.1481], ["B", 0.2856, 0.5317, 0.1558], ["O", 0.8461, 0.9715, 0.0462], ["O", 0.3172, 0.8257, 0.3646], ["O", 0.6006, 0.0935, 0.2352], ["B", 0.6719, 0.7113, 0.3991], ["Ba", 0.442, 0.188, 0.4753], ["O", 0.9769, 0.771, 0.1731], ["B", 0.1791, 0.1655, 0.6746], ["O", 0.9626, 0.7497, 0.5959], ["N", 0.7739, 0.5019, 0.219], ["Ba", 0.7649, 0.6571, 0.6455], ["O", 0.3477, 0.5003, 0.0709], ["O", 0.2583, 0.6415, 0.8061], ["Ba", 0.4666, 0.7908, 0.5133], ["O", 0.2244, 0.1076, 0.2138], ["Ba", 0.1742, 0.4374, 0.8137], ["O", 0.4478, 0.3934, 0.5281], ["Ba", 0.8305, 0.3263, 0.3551], ["O", 0.5377, 0.1392, 0.6563], ["B", 0.9931, 0.8211, 0.672], ["Ba", 0.4813, 0.6812, 0.1028], ["B", 0.1171, 0.5032, 0.043], ["O", 0.8264, 0.4176, 0.547], ["O", 0.1115, 0.1566, 0.3637], ["O", 0.1749, 0.9095, 0.0579], ["Ba", 0.1746, 0.3266, 0.4936], ["O", 0.1336, 0.0731, 0.7183], ["N", 0.3182, 0.5358, 0.4685], ["N", 0.819, 0.4768, 0.7917], ["O", 0.5323, 0.6374, 0.8944], ["Ba", 0.1869, 0.7501, 0.2164]]}, "structure_after_r2scan": {"lattice_angstrom": [[12.099, 0.117, -0.05], [0.117, 12.257, 0.017], [-0.05, 0.017, 12.426]], "sites_fractional": [["Ba", 0.9564, 0.1823, 0.8143], ["O", 0.4606, 0.2012, 0.0519], ["Ba", 0.0183, 0.7866, 0.9525], ["B", 0.8472, 0.0652, 0.3634], ["B", 0.8581, 0.9106, 0.765], ["Ba", 0.9377, 0.7585, 0.3844], ["O", 0.345, 0.4896, 0.6566], ["B", 0.2534, 0.9013, 0.9868], ["B", 0.1866, 0.1933, 0.3135], ["O", 0.8896, 0.96, 0.8601], ["B", 0.9384, 0.4441, 0.7123], ["O", 0.0882, 0.5741, 0.9863], ["Ba", 0.7084, 0.9063, 0.2068], ["B", 0.2745, 0.7086, 0.8853], ["B", 0.8813, 0.71, 0.1333], ["B", 0.9287, 0.4711, 0.5281], ["O", 0.6385, 0.2301, 0.8473], ["Ba", 0.1725, 0.6531, 0.6029], ["B", 0.7713, 0.5924, 0.2659], ["O", 0.0743, 0.8005, 0.7414], ["O", 0.7031, 0.7705, 0.4783], ["O", 0.8552, 0.1263, 0.4565], ["N", 0.3448, 0.5678, 0.2652], ["B", 0.0547, 0.2975, 0.0354], ["O", 0.9313, 0.9234, 0.6769], ["O", 0.8279, 0.1085, 0.2628], ["B", 0.3843, 0.4768, 0.5468], ["O", 0.8045, 0.6924, 0.2205], ["O", 0.141, 0.2702, 0.7115], ["N", 0.1233, 0.3835, 0.0351], ["O", 0.4677, 0.9707, 0.7352], ["O", 0.8547, 0.6805, 0.0333], ["N", 0.9964, 0.4847, 0.6265], ["Ba", 0.3984, 0.0166, 0.1463], ["Ba", 0.0565, 0.0332, 0.5034], ["Ba", 0.5436, 0.4757, 0.3574], ["O", 0.2398, 0.1539, 0.5881], ["Ba", 0.6847, 0.1695, 0.0785], ["N", 0.1666, 0.5886, 0.3763], ["O", 0.5137, 0.9791, 0.5473], ["B", 0.0739, 0.5382, 0.3941], ["O", 0.5199, 0.4939, 0.7515], ["Ba", 0.4314, 0.1564, 0.8517], ["N", 0.6217, 0.2653, 0.372], ["Ba", 0.5828, 0.8535, 0.876], ["B", 0.6937, 0.4514, 0.1504], ["Ba", 0.5315, 0.4174, 0.9633], ["O", 0.567, 0.678, 0.7008], ["Ba", 0.8839, 0.4699, 0.0002], ["O", 0.3138, 0.9821, 0.9425], ["B", 0.2287, 0.8571, 0.4205], ["O", 0.5842, 0.7354, 0.326], ["O", 0.7718, 0.8453, 0.7526], ["B", 0.2895, 0.5678, 0.3682], ["O", 0.762, 0.1337, 0.7274], ["O", 0.7322, 0.6123, 0.3712], ["Ba", 0.2579, 0.9235, 0.7354], ["O", 0.7151, 0.3715, 0.0742], ["Ba", 0.6669, 0.3107, 0.6485], ["N", 0.7106, 0.0522, 0.9053], ["O", 0.1213, 0.8701, 0.3803], ["N", 0.9811, 0.2209, 0.0282], ["O", 0.38, 0.3722, 0.8077], ["B", 0.6069, 0.174, 0.3202], ["N", 0.9805, 0.4916, 0.4229], ["O", 0.862, 0.9527, 0.3761], ["O", 0.2436, 0.8481, 0.5324], ["Ba", 0.3136, 0.3062, 0.1477], ["O", 0.2686, 0.2645, 0.3485], ["B", 0.5017, 0.0287, 0.6465], ["B", 0.5421, 0.6091, 0.7816], ["B", 0.8059, 0.9922, 0.9399], ["Ba", 0.7321, 0.9863, 0.5631], ["N", 0.2752, 0.7863, 0.9569], ["O", 0.1806, 0.5326, 0.1529], ["B", 0.7024, 0.1373, 0.8233], ["Ba", 0.0189, 0.0522, 0.1601], ["O", 0.5467, 0.8791, 0.0847], ["B", 0.4147, 0.4485, 0.7392], ["O", 0.5873, 0.4944, 0.1543], ["B", 0.2976, 0.5381, 0.1634], ["O", 0.833, 0.9657, 0.0424], ["O", 0.316, 0.849, 0.3512], ["O", 0.5773, 0.0838, 0.2738], ["B", 0.6715, 0.7123, 0.3907], ["Ba", 0.4231, 0.1726, 0.4714], ["O", 0.9731, 0.7647, 0.1655], ["B", 0.1711, 0.1679, 0.6755], ["O", 0.9648, 0.7529, 0.5885], ["N", 0.7807, 0.491, 0.2171], ["Ba", 0.7739, 0.6501, 0.6423], ["O", 0.3565, 0.5124, 0.0739], ["O", 0.2676, 0.6414, 0.8079], ["Ba", 0.4608, 0.7827, 0.5], ["O", 0.2101, 0.1312, 0.2242], ["Ba", 0.1718, 0.4423, 0.8244], ["O", 0.4481, 0.3859, 0.5301], ["Ba", 0.8518, 0.3145, 0.3434], ["O", 0.5238, 0.1383, 0.6534], ["B", 0.9932, 0.8214, 0.6685], ["Ba", 0.4959, 0.6809, 0.1207], ["B", 0.1299, 0.4999, 0.0563], ["O", 0.8221, 0.4367, 0.5328], ["O", 0.0866, 0.1913, 0.3663], ["O", 0.173, 0.9178, 0.0627], ["Ba", 0.1697, 0.3473, 0.5113], ["O", 0.1207, 0.0776, 0.7175], ["N", 0.3447, 0.5547, 0.4711], ["N", 0.8866, 0.4069, 0.7959], ["O", 0.5453, 0.6295, 0.8888], ["Ba", 0.1872, 0.7537, 0.2062]]}, "run_times": ["r²SCAN and HSE06 on the channel's crystal in our DFT code (4 atoms): 11 s on 16 vCPUs (Intel Xeon).", "melt, quench and vibrations of the glass with PET-MAD, 6 runs (111 atoms): 1,633 to 2,477 s each on 4 vCPUs (AMD EPYC).", "r²SCAN relaxation of the glass in our DFT code, 6 runs (111 atoms): 252 to 804 s each on 16 vCPUs (AMD EPYC, Intel Xeon).", "levels of the glass in our DFT code, once with HSE06 and twice with dielectric-dependent PBE0, 6 runs (111 atoms): 382 to 798 s each on 16 vCPUs (Intel Xeon).", "melt and quench of the insulator on the channel with PET-MAD, 10 runs (296 atoms): 1,240 to 1,896 s each on 16 vCPUs (AMD EPYC).", "r²SCAN relaxation of the stack in our DFT code, 10 runs (386 atoms): 571 to 1,729 s each on 16 vCPUs (AMD EPYC, Intel Xeon)."]}